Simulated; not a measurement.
{"formula": "MnReF6", "space_group": "R-3", "property": "refractive index and optical absorption", "method": {"name": "r²SCAN+U by independent particles, moved to HSE06's gap, without excitons, local fields, phonons or spin–orbit coupling", "program": "dft", "known_error": "We have no test on magnets, and in our tests on 54 other crystals with direct gaps over 1.2 eV, it missed the refractive index measured below the gap by 3% on average."}, "notes": ["In a magnet one shift for all transitions is crude, and those within an ion's own shell, which colour many such crystals, are missing. If p, d or f levels of Re form a band edge, spin–orbit coupling mixes them, which can brighten a weak or forbidden transition, though not one that parity forbids.", "Spin–orbit coupling, which is left out, may change the gap and this spectrum.", "The onsets share the error of HSE06's gap. In our tests on 44 magnetic insulators of 3d metals, HSE06 missed the measured gap, mostly an edge of absorption, by 0.7 eV on average, and was usually too wide.", "Coordinates of k are in the reciprocal axes of the conventional cell.", "The remaining notes are on the crystal's structure and ground state.", "With spin–orbit coupling a gap in r²SCAN+U is usually too narrow, so it needn't be nearer the real one than the gap without.", "The magnetic orders were compared without spin–orbit coupling, which is strong on Re, and can change which is lowest.", "r²SCAN+U can choose the wrong magnetic order, or give one to a crystal that really has none."], "caution": "The crystal's structure or ground state is in some doubt; see the notes after the results.", "values": {"refractive_index_at_long_wavelengths": 1.58, "electronic_permittivity": 2.49, "refractive_index_at_589_nm": 1.6, "refractive_index_at_589_nm_by_polarisation": {"across c": 1.59, "along c": 1.61}, "birefringence_at_long_wavelengths": 0.015, "birefringence_at_589_nm": 0.017, "abbe_number": 42, "onset_of_direct_absorption_at_1_per_μm_eV": 4.82, "onset_above_band_gap_eV": 0.72, "onset_of_direct_absorption_at_10_per_μm_eV": 4.87, "direct_absorption_at_589_nm_per_μm": 0, "efficiency_of_an_ideal_solar_cell_0.5_μm_thick_by_direct_absorption_percent": 0.0}, "structure": {"cell": {"a": 5.232, "c": 14.343}, "sites": [["Mn", "3a", 0, 0, 0], ["Re", "3b", 0, 0, 0.5], ["F", "18f", 0.0142, 0.3799, 0.2466]], "relaxed_in": "r²SCAN+U (U = 1.7 eV on Mn)", "starting_structure": "a calculated one, made by putting other elements into a structure from the Materials Project or the Crystallography Open Database and relaxing it with the learned potential PET-OMat"}, "ground_state": {"method": "r²SCAN+U", "program": "dft", "energy_above_hull_meV_per_atom": 0, "magnetic_order": "ferrimagnetic"}, "notes_on_the_results": {"notes": ["Every transition is moved up by 1.21 eV, which makes the least direct gap 4.82 eV, as in HSE06. The band gap in HSE06 is 4.10 eV, and without a phonon or the flip of a spin nothing is absorbed between the two.", "The transition across r²SCAN+U's least direct gap, at the zone-boundary point k = (0.5, 0, 0.5), is weak: its Kane energy 2|p|²/m is 0.19 eV, as a mean over polarisations (0.29 across c and 0.00 along c). The first transition at that point whose mean Kane energy is 1 eV or more lies 2.74 eV higher. But absorption is strong just above that gap, so the transition across the least direct gap doesn't describe the edge.", "The polarisations' onsets lie close together: their spread, from where one reaches 1 per μm to where all do, is 0.02 eV.", "Up to 12 eV, the mean ε₂, smoothed by 0.1 eV, has 5 peaks, of which the lowest in energy and the most prominent are 1.5 at 5.0 eV, 1.4 at 6.3 eV, 3.2 at 8.3 eV and 4.2 at 11.3 eV.", "The remaining notes are on the crystal's structure and ground state.", "The crystal has moments on Re, which has no U, and in our tests on such compounds the gap in r²SCAN+U was typically a third of HSE06's."]}, "run_times": {"this_property": ["HSE06 single point with band energies (8 atoms, 4×4×4 k-mesh, bands at 1 k-point, spin-polarised): 14 s on 16 vCPUs (Intel Xeon).", "r²SCAN+U single point with independent-particle optics (8 atoms, 432 k-points, 72 bands, k·p interpolation between the k-points, spin-polarised): 1.7 min on 4 vCPUs (Intel Xeon).", "r²SCAN+U single point with independent-particle optics (8 atoms, 432 k-points, 1 k-point for the optics, 25 empty bands, spin-polarised): 68 s on 4 vCPUs (Intel Xeon).", "Together these used 15 vCPU-minutes."]}}